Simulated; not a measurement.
{"formula": "MgRh3Si7", "space_group": "R-3c", "property": "Bader charges", "method": {"name": "r²SCAN, with Bader's analysis of the density", "program": "our DFT code", "known_error": "In our tests on over 100 crystals, our DFT code's and VASP's mean charges of an element differed by 0.01 e in the median, and by about 0.3 e at most, in perchlorates, where our DFT code's match a calculation with all the electrons."}, "notes": ["Sites are numbered by element in the order of the structure's list, and are given only where an element's atoms differ by 0.05 e or more.", "A Bader charge is not an oxidation state: in a salt it's usually smaller, and in an alloy it also counts how the atoms share the space.", "Our own script averages the atoms' charges, and gives any maximum of the density on a bond between two like atoms of a non-metal or metalloid to those atoms.", "Electrons between the atoms, as in an electride, count as an atom's unless the density has a maximum there."], "structure": {"cell": {"a": 7.518, "c": 19.754}, "sites": [["Mg", "6b", 0, 0, 0], ["Rh", "18e", 0.3243, 0, 0.25], ["Si", "6a", 0, 0, 0.25], ["Si", "36f", 0.0114, 0.2007, 0.1371]], "relaxed_in": "r²SCAN", "starting_structure": "a calculated one from the Alexandria database"}, "values": {"mean_charges_e": {"Mg": 1.68, "Rh": -1.38, "Si": 0.35}, "charges_of_unlike_sites_e": {"Si1": 0.51, "Si2": 0.33}, "mean_basin_volumes_Å3": {"Mg": 6.0, "Rh": 20.1, "Si": 13.5}}, "ground_state": {"method": "r²SCAN", "program": "our DFT code", "energy_above_hull_meV_per_atom": 41, "magnetic_order": "none"}, "run_times": {"this_property": ["Our DFT code, r²SCAN single point with Bader charges (22 atoms, 7×7×7 k-mesh): 24 s on 16 vCPUs (AMD EPYC)."]}}